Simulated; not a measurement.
{"formula": "NiIr2Sn4", "space_group": "R-3m", "property": "Mössbauer parameters", "of": {"nucleus": "193Ir"}, "method": {"name": "r²SCAN", "program": "dft", "known_error": "These runs use's own PAW data, which differ from the ground state's."}, "notes": ["Spin–orbit coupling is left out, which can move the gradients at and beside Ir and Sn. In our tests it moved some heavy elements' by next to nothing, and Bi's in Bi₂Se₃ by over half."], "structure": {"cell": {"a": 4.171, "c": 27.465}, "sites": [["Ni", "3a", 0, 0, 0], ["Ir", "6c", 0, 0, 0.0946], ["Sn", "6c", 0, 0, 0.1997], ["Sn", "6c", 0, 0, 0.3771]], "relaxed_in": "r²SCAN", "starting_structure": "a calculated one from the Alexandria database"}, "values": {"sites": {"Ir": {"isomer_shift_mm_per_s": 0.17, "quadrupole_splitting_mm_per_s": -3.07, "Vzz_1e21_V_per_m2": -19.9, "asymmetry": 0, "Vzz_axis": "along c (along its bonds to Ni and Sn)"}}}, "ground_state": {"method": "r²SCAN", "program": "dft", "energy_above_hull_meV_per_atom": 49, "magnetic_order": "none"}, "notes_on_the_results": {"notes": ["The parameters are for atoms at rest. Velocities are for the γ ray of 73 keV. The splitting has the sign of eQVzz, for the ground level's tabulated quadrupole moment Q of +751 mb (Stone, IAEA, INDC(NDS)-0833, 2021).", "By Löwdin's projections in the DFT code, Ir's d orbitals hold 8.25 electrons, and dxy + dx²−y² − (dxz + dyz)/2 − dz² is +0.06, with z along the axis of Vzz. These counts move charge from anions to cations, so they compare only between sites with like neighbours, and to about 0.03 electron. A positive imbalance makes Vzz more positive, but uneven p orbitals, which aren't counted, often outweigh it.", "The isomer shift is against Ir metal, from the density at the nucleus by a straight line that is fitted to the measured shifts of 7 sites. So few sites make the known error itself unsure, and five of them are complex ions, which we calculated in salts of our own choice."]}, "run_times": {"this_property": ["r²SCAN single point with electric field gradients (7 atoms, 3,267 k-points): 68 s on 4 vCPUs (Intel Xeon).", "r²SCAN single point with electric field gradients on a coarser k-mesh as a check (7 atoms, 1,350 k-points): 57 s on 4 vCPUs (Intel Xeon).", "r²SCAN single point (7 atoms, 722 k-points): 21 s on 4 vCPUs (AMD EPYC).", "Together these used 9.7 vCPU-minutes."]}}